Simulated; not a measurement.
{"title": "2 N (adatoms) → N₂(g), at two adatoms in neighbouring hollows (bare N and bare N) on GaN(0001) with N adatoms, strained by −3.0% in its plane", "sort": "desorption of a group V dimer", "process": "epitaxy on GaN from the vapour, or its doping, pretreatment or contamination", "equation": "2 N (adatoms) → N₂(g)", "surface": "GaN(0001) with N adatoms, strained by −3.0% in its plane: the face that ends in Ga, with one adatom to four top atoms. One is moved from the 2×2 pattern to the hollow beside another, at a cost that isn't counted. It is clean. The site is two adatoms in neighbouring hollows (N and N), which are bare.", "series": [{"series": "desorption of a group V dimer, as the strain changes (reaction: 2 N (adatoms) → N₂(g); crystal: GaN; face: (0001) with N adatoms; cover of the other sites: none; at two adatoms in neighbouring hollows (bare N and bare N))", "what_changes": "the strain", "here": "strained by −3.0% in its plane"}], "method": {"slab": "The slab has 8 atomic layers, and was built, before its strain, at the bulk's r²SCAN+rVV10 lattice constants. Its lowest two layers are held, as is the underside's ending of H on three dangling bonds in four and BF₃ on the fourth. The top's reconstruction and cover were chosen, and weren't tested against others. For this record DFT relaxed all but the 45 held atoms of the slab's 120 (Ga₄₈B₃N₅₁H₉F₉), in a periodic cell of 10.67 by 10.67 Å at 120° (0.99 nm²) that is 27.5 Å high.", "dft": "Plane-wave PAW DFT in our DFT code, with a cutoff of 570 eV (around which the plane waves fade out), a 2×2 mesh of k-points shifted from Γ by 0.5 and 0.5 of a step, Gaussian smearing of 0.02 eV and a dipole correction. Each gas is one molecule in a box, at the same cutoff. Structures were converged on r²SCAN+rVV10's own forces, to 0.03 eV/Å unless a doubt says otherwise, by our optimiser, in which a learned potential only chooses the next point. Each energy is then a single point with a search for lower electronic states, magnetic ones included. The values in HSE06-D3(BJ), rev-vdW-DF2 and RPBE are such single points on r²SCAN+rVV10's structures, and not those methods' own minima or saddles. RPBE has no dispersion term, so can put a state that dispersion binds, as it does a large adsorbed molecule, far too high.", "search": "Paths were searched with the potential PET-MAD (PET-MAD-S 1.6, learned from r²SCAN without spin), with D3(BJ) added. From 1 choice of reacting atoms it relaxed 96 poses with the bonds half made, tried to climb from 2 of them to saddles, and drove the bonds from 10 other starts, and found 4 paths, repeats included. 3 of the lowest paths were then tried in DFT. The record gives one that runs downhill from the gas if there is one, and otherwise the lowest, preferring those without side reactions. Each saddle has a negative curvature in DFT, and was followed down on both sides. A lower path, or another reaction altogether, may exist.", "zero_point_terms": "They are harmonic, from the vibrations of 16 atoms at and around the reacting bonds, with all the others held. Each is for r²SCAN+rVV10's own states, and needn't suit a method whose value is between others."}, "known_errors": ["This sort of step hasn't been checked against measurements. Where 17 of our saddles' energies from the gas were set against experiments, mostly for small molecules on silicon and metals, r²SCAN+rVV10 was off by 0.38 eV on average (70% of their mean size), and too low in 16. On the same structures the error was 0.30 eV (55%) in rev-vdW-DF2, 0.28 eV (51%) in RPBE.", "In 94 random steps of this kind, a second search with two to four times the tries found a path more than 0.1 eV lower, or one with no barrier, in 6, where barriers averaged 1.0 eV. Six slower ones hadn't ended, and neither search can find a mechanism that wasn't among its routes.", "On our structures, mostly of non-metals, VASP's single points repeated 133 of r²SCAN+rVV10's barriers to 0.008 eV on average (1% of their mean size), and 159 reaction energies to 0.012 eV (1%). A finer k-mesh moved such values by under 0.01 eV on average (under 1%), and by 0.17 eV at most.", "Energies are electronic ones, extrapolated to no smearing, with no zero-point, thermal or entropy terms and no spin–orbit coupling. They hold for this slab and coverage, and the slab's size wasn't varied for this case."], "doubts": ["Some of these results are doubtful; see the notes after them."], "reacting_bonds": {"site_and_mechanism": "the two atoms leave together", "bonds_to_form": ["N118–N120"], "bonds_to_break": ["N118–Ga6", "N118–Ga7", "N118–Ga10", "N120–Ga4", "N120–Ga6", "N120–Ga8"]}, "outcome": "Three saddles were found on the path. After that the atoms had to be dragged into the product's bonding, and fell out of it when they were let go, so the path's end is no minimum.", "values": [{"quantity": "barrier", "definition": "The energy of saddle 2 less that of intermediate 1. It's the path's largest rise from a minimum to a later saddle.", "eV": {"r²SCAN+rVV10": 2.95, "HSE06-D3(BJ)": 3.22, "rev-vdW-DF2": 2.84, "RPBE": 2.94}, "agreement": "The slab's 3 methods with dispersion span 0.38 eV, or 13% of r²SCAN+rVV10's value.", "zero_point_term_to_add_eV": {"r²SCAN+rVV10": -0.06}}, {"quantity": "reaction energy", "definition": "The energy of the products apart less that of the surface before the step. It's negative where the step releases energy. The surface after was relaxed from this path's end, and may not be in its lowest form.", "eV": {"r²SCAN+rVV10": 0.16, "HSE06-D3(BJ)": 0.31, "rev-vdW-DF2": 0.06, "RPBE": -0.44}, "agreement": "The slab's 3 methods with dispersion agree on the sign, and span 0.25 eV, or 156% of r²SCAN+rVV10's value. RPBE, without dispersion, has the opposite sign to r²SCAN+rVV10.", "zero_point_term_to_add_eV": {"r²SCAN+rVV10": -0.06}}], "rate_constants": {"about": "log₁₀ of rates in s⁻¹ over one saddle at one site, by harmonic transition-state theory. Each takes its method's energies, and r²SCAN+rVV10's quantum vibrations of the atoms that the zero-point terms cover, with those under 50 cm⁻¹ raised to that. The spread is that of the methods with dispersion. It isn't the whole error, since tunnelling, other paths, anharmonic motion and the other atoms' entropy are left out. None is given where a barrier is too low for the theory, or from a molecule that the method binds by under 3kT. They haven't been checked against measurements, and aren't rates of growth or etching.", "tables": [{"of": "From intermediate 1 over saddle 2.", "rates": [{"celsius": 700, "log10_per_second": {"r²SCAN+rVV10": -1.3, "HSE06-D3(BJ)": -2.7, "rev-vdW-DF2": -0.7, "RPBE": -1.3}, "spread_in_decades": 2.0}, {"celsius": 900, "log10_per_second": {"r²SCAN+rVV10": 1.3, "HSE06-D3(BJ)": 0.2, "rev-vdW-DF2": 1.8, "RPBE": 1.3}, "spread_in_decades": 1.6}, {"celsius": 1100, "log10_per_second": {"r²SCAN+rVV10": 3.2, "HSE06-D3(BJ)": 2.2, "rev-vdW-DF2": 3.5, "RPBE": 3.2}, "spread_in_decades": 1.3}]}]}, "notes": ["Where two minima follow each other on the path, the saddle between them wasn't located. They can differ in conformation or in bonding.", "rev-vdW-DF2's values are less sure, since the program warned of saddle 3 (unconfirmed state).", "RPBE's values are less sure, since the program warned of saddle 3 (unconfirmed state)."], "states": {"about": "All of these are r²SCAN+rVV10's, unless a key names another method. An atom's number is its place in the cell, and a bonded neighbour is any atom within about 1.3 times the sum of the covalent radii, which at a saddle can be a mere contact. Energies count from the surface before the step, with any arriving gas far away. An imaginary wavenumber is from DFT's curvature along a direction that the optimiser's model gave, so its size is a lower limit. Stiff vibrations are the harmonic ones above 1300 cm⁻¹, of the atoms around the reacting bonds alone. Atoms' moments are Hirshfeld's. A slab's gap and edges are those of the whole thin slab at its k-points, surface states and underside included, so they aren't the material's own. Those points omit Γ, so they can overstate even the slab's gap, and serve only to compare states. Where a molecule has no bound empty level, its LUMO is a state of its box. The dipole is the whole cell's, and is positive where its positive end is on top.", "in_order": [{"state": "the surface before the step", "is": "a minimum", "energy_eV": 0.0, "lengths_Å": {"N118–N120": 3.3, "N118–Ga6": 2.01, "N118–Ga7": 1.91, "N118–Ga10": 1.94, "N120–Ga4": 1.9, "N120–Ga6": 2.01, "N120–Ga8": 1.94}, "bonded_neighbours_Å": {"Ga4": "N120 1.90, N16 1.93, N18 1.97, N14 2.04", "Ga6": "N118 2.01, N20 2.01, N120 2.01, N16 2.19, N17 2.29", "Ga7": "N17 1.91, N118 1.91, N22 1.98, N19 2.02", "Ga8": "N20 1.91, N21 1.94, N120 1.94, N18 1.96", "Ga10": "N20 1.91, N118 1.94, N22 1.94, N24 2.00", "N118": "Ga7 1.91, Ga10 1.94, Ga6 2.01", "N120": "Ga4 1.90, Ga8 1.94, Ga6 2.01"}, "bader_charges_e": {"Ga4": 1.58, "Ga6": 1.62, "Ga7": 1.6, "Ga8": 1.59, "Ga10": 1.6, "N118": -1.46, "N120": -1.46}, "gap_eV": {"r²SCAN+rVV10": 0.89, "HSE06-D3(BJ)": 1.71}, "band_edges_from_the_vacuum_eV": {"r²SCAN+rVV10": {"highest_filled": -5.55, "lowest_empty": -4.65}, "HSE06-D3(BJ)": {"highest_filled": -6.01, "lowest_empty": -4.3}}, "dipole_e_Å": 0.64}, {"state": "the path's start", "is": "a minimum", "energy_eV": 0.0, "lengths_Å": {"N118–N120": 3.3, "N118–Ga6": 2.01, "N118–Ga7": 1.91, "N118–Ga10": 1.94, "N120–Ga4": 1.91, "N120–Ga6": 2.01, "N120–Ga8": 1.94}}, {"state": "saddle 1", "is": "a saddle", "energy_eV": 0.36, "lengths_Å": {"N118–N120": 3.65, "N118–Ga6": 1.99, "N118–Ga7": 1.94, "N118–Ga10": 1.95, "N120–Ga4": 1.9, "N120–Ga6": 2.69, "N120–Ga8": 1.92}, "angles_deg": {"Ga6–N118–N120": 46, "Ga7–N118–N120": 138, "Ga10–N118–N120": 84, "Ga4–N120–N118": 110, "Ga6–N120–N118": 32, "Ga8–N120–N118": 79}, "imaginary_wavenumber_per_cm": 181, "bonded_neighbours_Å": {"Ga4": "N120 1.90, N18 1.97, N16 1.97, N14 2.03", "Ga6": "N20 1.95, N118 1.99, N16 2.03, N17 2.09", "Ga7": "N17 1.93, N118 1.94, N22 1.97, N19 2.01", "Ga8": "N120 1.92, N20 1.92, N21 1.94, N18 1.97", "Ga10": "N20 1.92, N118 1.95, N22 1.95, N24 2.00", "N118": "Ga7 1.94, Ga10 1.95, Ga6 1.99", "N120": "Ga4 1.90, Ga8 1.92"}, "bader_charges_e": {"Ga4": 1.55, "Ga6": 1.6, "Ga7": 1.59, "Ga8": 1.57, "Ga10": 1.6, "N118": -1.43, "N120": -1.35}, "gap_eV": {"r²SCAN+rVV10": 0.85, "HSE06-D3(BJ)": 1.56}, "dipole_e_Å": 0.54}, {"state": "intermediate 1", "is": "a minimum", "energy_eV": -0.65, "lengths_Å": {"N118–N120": 4.67, "N118–Ga6": 1.97, "N118–Ga7": 1.96, "N118–Ga10": 1.96, "N120–Ga4": 2.01, "N120–Ga6": 3.83, "N120–Ga8": 2.05}, "bonded_neighbours_Å": {"Ga4": "N18 1.93, N16 1.98, N14 2.01, N120 2.01", "Ga6": "N20 1.94, N17 1.96, N118 1.97, N16 2.00", "Ga7": "N17 1.95, N118 1.96, N22 1.97, N19 1.99", "Ga8": "N21 1.92, N20 1.92, N18 1.94, N120 2.05", "Ga10": "N20 1.93, N22 1.96, N118 1.96, N24 2.01", "N118": "Ga7 1.96, Ga10 1.96, Ga6 1.97", "N120": "Ga4 2.01, Ga5 2.01, Ga8 2.05"}, "bader_charges_e": {"Ga4": 1.55, "Ga6": 1.59, "Ga7": 1.59, "Ga8": 1.55, "Ga10": 1.6, "N118": -1.45, "N120": -1.35}, "gap_eV": {"r²SCAN+rVV10": 0.89, "HSE06-D3(BJ)": 1.75}, "dipole_e_Å": 0.65, "other_bonds_since_the_reactants": "Ga5–N120 formed"}, {"state": "saddle 2", "is": "a saddle", "energy_eV": 2.29, "lengths_Å": {"N118–N120": 2.16, "N118–Ga6": 1.93, "N118–Ga7": 3.15, "N118–Ga10": 2.03, "N120–Ga4": 2.08, "N120–Ga6": 2.47, "N120–Ga8": 1.92}, "angles_deg": {"Ga6–N118–N120": 74, "Ga7–N118–N120": 144, "Ga10–N118–N120": 106, "Ga4–N120–N118": 123, "Ga6–N120–N118": 49, "Ga8–N120–N118": 95}, "imaginary_wavenumber_per_cm": 390, "bonded_neighbours_Å": {"Ga4": "N18 1.92, N16 1.93, N120 2.08, N14 2.10", "Ga6": "N118 1.93, N20 1.95, N16 1.96, N17 1.97, N120 2.47", "Ga7": "N17 1.94, N19 1.94, N22 1.97", "Ga8": "N21 1.90, N20 1.91, N120 1.92, N18 1.94", "Ga10": "N20 1.91, N22 1.97, N24 2.02, N118 2.03", "N118": "Ga6 1.93, Ga10 2.03", "N120": "Ga8 1.92, Ga4 2.08, Ga6 2.47"}, "bader_charges_e": {"Ga4": 1.55, "Ga6": 1.63, "Ga7": 1.18, "Ga8": 1.61, "Ga10": 1.55, "N118": -0.97, "N120": -1.04}, "moments_muB": {"cell": 0.0, "Ga7": 0.45, "Ga5": -0.45, "N120": 0.36, "N118": -0.33}, "gap_eV": {"r²SCAN+rVV10": 0.93, "HSE06-D3(BJ)": 1.48}, "dipole_e_Å": 0.6}, {"state": "intermediate 2", "is": "a minimum", "energy_eV": 0.02, "lengths_Å": {"N118–N120": 1.16, "N118–Ga6": 2.17, "N118–Ga7": 4.21, "N118–Ga10": 3.38, "N120–Ga4": 3.25, "N120–Ga6": 2.85, "N120–Ga8": 2.22}}, {"state": "saddle 3", "is": "a saddle", "energy_eV": 0.07, "lengths_Å": {"N118–N120": 1.13, "N118–Ga6": 2.56, "N118–Ga7": 4.59, "N118–Ga10": 3.48, "N120–Ga4": 3.35, "N120–Ga6": 3.09, "N120–Ga8": 2.17}, "angles_deg": {"Ga6–N118–N120": 107, "Ga7–N118–N120": 118, "Ga10–N118–N120": 76, "Ga4–N120–N118": 79, "Ga6–N120–N118": 52, "Ga8–N120–N118": 120}, "imaginary_wavenumber_per_cm": 77, "stiff_vibrations_per_cm": [1973], "bonded_neighbours_Å": {"Ga4": "N14 1.94, N18 1.96, N16 1.96", "Ga6": "N20 1.90, N16 1.92, N17 1.92", "Ga7": "N19 1.94, N22 1.95, N17 1.97", "Ga8": "N21 1.85, N20 1.87, N18 1.87, N120 2.17", "Ga10": "N22 1.93, N20 1.96, N24 1.97", "N118": "N120 1.13", "N120": "N118 1.13, Ga8 2.17"}, "bader_charges_e": {"Ga4": 1.13, "Ga6": 1.42, "Ga7": 1.11, "Ga8": 1.65, "Ga10": 1.1, "N118": -0.13, "N120": -0.27}, "moments_muB": {"cell": 0.0, "Ga10": 0.52, "Ga7": 0.47, "Ga5": -0.47, "Ga4": 0.43}, "gap_eV": {"r²SCAN+rVV10": 0.92, "HSE06-D3(BJ)": 1.35}, "dipole_e_Å": 0.86}, {"state": "intermediate 3", "is": "a minimum", "energy_eV": -0.23, "lengths_Å": {"N118–N120": 1.09, "N118–Ga6": 4.55, "N118–Ga7": 5.91, "N118–Ga10": 4.29, "N120–Ga4": 3.8, "N120–Ga6": 3.79, "N120–Ga8": 2.37}}, {"state": "the path's end", "is": "no minimum, but the point to which the atoms were dragged", "energy_eV": 0.01, "lengths_Å": {"N118–N120": 1.09, "N118–Ga6": 5.51, "N118–Ga7": 6.63, "N118–Ga10": 5.26, "N120–Ga4": 4.64, "N120–Ga6": 4.64, "N120–Ga8": 3.73}}, {"state": "the surface after the step", "is": "a minimum", "bonded_neighbours_Å": {"Ga4": "N16 1.95, N14 1.95, N18 1.96", "Ga6": "N20 1.94, N16 1.95, N17 1.95", "Ga7": "N19 1.95, N22 1.95, N17 1.97", "Ga8": "N21 1.82, N20 1.84, N18 1.84", "Ga10": "N22 1.93, N20 1.96, N24 1.98"}, "bader_charges_e": {"Ga4": 1.12, "Ga6": 1.13, "Ga7": 1.12, "Ga8": 1.58, "Ga10": 1.1}, "moments_muB": {"cell": 0.0, "Ga10": 0.49, "Ga5": -0.47, "Ga7": 0.44, "Ga6": -0.43}, "gap_eV": {"r²SCAN+rVV10": 0.99, "HSE06-D3(BJ)": 1.36}, "band_edges_from_the_vacuum_eV": {"r²SCAN+rVV10": {"highest_filled": -5.1, "lowest_empty": -4.11}, "HSE06-D3(BJ)": {"highest_filled": -5.18, "lowest_empty": -3.82}}, "dipole_e_Å": 0.84}, {"state": "the leaving gas", "is": "a molecule of N₂", "lengths_Å": {"N118–N120": 1.09}, "stiff_vibrations_per_cm": [2429], "bonded_neighbours_Å": {"N118": "N120 1.09", "N120": "N118 1.09"}, "bader_charges_e": {"N118": 0.0, "N120": 0.0}, "homo_lumo_gap_eV": {"r²SCAN+rVV10": 9.16, "HSE06-D3(BJ)": 10.84}}]}, "structures": {"about": "Positions in Å of the reacting groups and the atoms that hold them, with the vacuum along +z. The slab is periodic in its plane, so two bonded atoms may be printed a cell apart. The minima and saddles are r²SCAN+rVV10's.", "the path's start": "Ga4 6.05 1.78 16.71; Ga6 3.73 3.32 17.02; Ga7 1.16 4.67 16.70; Ga8 6.16 4.45 16.57; Ga10 3.49 5.98 16.66; N14 7.07 0.13 16.06; N16 4.28 1.47 16.00; N17 1.80 3.11 15.81; N18 7.19 3.03 15.70; N19 -0.78 4.75 16.17; N20 4.47 4.65 15.71; N21 7.09 5.99 15.86; N22 1.81 6.26 15.72; N24 4.50 7.62 16.17; N118 2.64 4.75 17.91; N120 5.54 3.17 17.90", "saddle 1": "Ga4 6.15 1.80 16.72; Ga6 3.60 3.26 16.81; Ga7 1.13 4.65 16.70; Ga8 6.23 4.43 16.57; Ga10 3.51 5.94 16.67; N14 7.08 0.12 16.04; N16 4.32 1.51 16.07; N17 1.79 3.10 15.78; N18 7.18 3.02 15.57; N19 -0.81 4.72 16.18; N20 4.51 4.60 15.73; N21 7.10 6.01 15.84; N22 1.81 6.24 15.75; N24 4.51 7.61 16.17; N118 2.67 4.66 17.88; N120 6.01 3.18 18.01", "saddle 2": "Ga4 6.06 1.87 16.73; Ga6 3.60 3.21 16.61; Ga7 0.88 4.65 16.73; Ga8 6.18 4.52 16.43; Ga10 3.67 5.86 16.71; N14 7.07 0.13 16.11; N16 4.31 1.48 16.01; N17 1.77 3.16 15.86; N18 7.20 3.03 15.70; N19 -0.92 4.72 16.00; N20 4.49 4.58 15.55; N21 7.07 6.07 15.78; N22 1.88 6.16 15.94; N24 4.51 7.61 16.17; N118 3.70 4.40 18.12; N120 5.65 3.49 17.97", "saddle 3": "Ga4 6.25 1.45 16.70; Ga6 3.56 3.09 16.58; Ga7 0.84 4.71 16.71; Ga8 6.21 4.60 16.35; Ga10 3.55 6.17 16.68; N14 7.13 -0.03 15.81; N16 4.41 1.46 16.03; N17 1.77 3.17 15.90; N18 7.09 3.01 15.88; N19 -0.96 4.70 15.98; N20 4.41 4.62 15.84; N21 7.09 6.10 15.75; N22 1.81 6.16 15.85; N24 4.58 7.69 15.97; N118 4.82 3.67 18.74; N120 5.74 4.26 18.44", "the surface after the step": "Ga4 6.21 1.50 16.72; Ga6 3.53 3.09 16.70; Ga7 0.85 4.69 16.71; Ga8 6.22 4.59 16.16; Ga10 3.57 6.12 16.72; N14 7.12 -0.01 15.86; N16 4.39 1.47 16.02; N17 1.77 3.17 15.86; N18 7.11 3.01 15.86; N19 -0.96 4.71 15.98; N20 4.41 4.59 15.83; N21 7.10 6.13 15.72; N22 1.83 6.16 15.88; N24 4.57 7.68 16.01"}, "notes_on_the_results": {"doubts": ["The total spin changes between saddle 2 and intermediate 2. The crossing between the spin states wasn't calculated, and may lie higher or slow the step.", "The total spin changes between intermediate 2 and saddle 3. The crossing between the spin states wasn't calculated, and may lie higher or slow the step.", "The barrier counts from intermediate 1, in which a bond has already changed, and which lies 0.65 eV below the surface from which the reaction energy counts.", "The program warned of the electronic state or energy of saddle 2 (unconfirmed state).", "The program warned of the electronic state or energy of intermediate 2 (changed order).", "The program warned of the electronic state or energy of saddle 3 (unconfirmed state)."]}, "run_times": ["relaxations with the learned potential PET-MAD and D3(BJ) (120 atoms): 65 s on 8 vCPUs (AMD EPYC).", "search for the step's paths with the learned potential PET-MAD and D3(BJ) (120 atoms): 2,931 s on 16 vCPUs (Intel Xeon).", "r²SCAN+rVV10 relaxation in our DFT code, with the learned potential PET-MAD choosing the steps, 2 runs (118 to 120 atoms): 122 to 775 s each on 16 vCPUs (AMD EPYC, Intel Xeon).", "r²SCAN+rVV10 single point in our DFT code, with a search for lower electronic states, 19 runs (118 to 120 atoms): 234 to 2,800 s each on 16 vCPUs (AMD EPYC, AMD EPYC 9755, Intel Xeon).", "r²SCAN+rVV10 search for saddles and their ends in our DFT code, with the learned potential PET-MAD choosing the steps, 2 runs (120 atoms): 11,338 to 45,674 s each on 16 vCPUs (AMD EPYC, Intel Xeon).", "r²SCAN+rVV10 relaxation of a molecule in our DFT code, with the learned potential PET-MAD choosing the steps (2 atoms): 21 s on 8 vCPUs (AMD EPYC).", "r²SCAN+rVV10 single point of a molecule in our DFT code, with a search for lower electronic states (2 atoms): 56 s on 8 vCPUs (Intel Xeon).", "rev-vdW-DF2 single point of a molecule in our DFT code, with a search for lower electronic states (2 atoms): 13 s on 8 vCPUs (Intel Xeon).", "RPBE single point of a molecule in our DFT code, with a search for lower electronic states (2 atoms): 6 s on 8 vCPUs (Intel Xeon).", "HSE06-D3(BJ) single point of a molecule in our DFT code, with a search for lower electronic states (2 atoms): 11 s on 8 vCPUs (Intel Xeon).", "rev-vdW-DF2 single point in our DFT code, with a search for lower electronic states (120 atoms): 287 s on 16 vCPUs (Intel Xeon).", "RPBE single point in our DFT code, with a search for lower electronic states (120 atoms): 239 s on 16 vCPUs (AMD EPYC 9755).", "HSE06-D3(BJ) single point in our DFT code, with a search for lower electronic states (120 atoms): 27 s on one H100.", "rev-vdW-DF2 single points on 5 structures in our DFT code, with a search for lower electronic states (120 atoms): 3,963 s on 16 vCPUs (Intel Xeon).", "RPBE single points on 5 structures in our DFT code, with a search for lower electronic states (120 atoms): 2,745 s on 16 vCPUs (Intel Xeon).", "HSE06-D3(BJ) single points on 5 structures in our DFT code, with a search for lower electronic states (120 atoms): 169 s on one H100.", "r²SCAN+rVV10 force constants by finite differences in our DFT code, 6 runs (118 to 120 atoms): 1,316 to 13,524 s each on 16 vCPUs (AMD EPYC, AMD EPYC 9755, Intel Xeon, Intel Xeon 6975P-C).", "r²SCAN+rVV10 force constants by finite differences in our DFT code (2 atoms): 30 s on 8 vCPUs (Intel Xeon)."]}